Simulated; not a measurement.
{"formula": "PtAl8", "space_group": "I4/mmm", "property": "orbital make-up of the electronic states", "method": {"name": "r²SCAN, with Löwdin's projections of the states", "program": "our DFT code", "known_error": "In our tests on 61 crystals, our DFT code and VASP agreed within 0.05 eV on a centre and 1 point on a share nine times in ten, but another choice of orbitals often changes a share by 10 to 60% of itself, and typically moves a centre by 0.1 eV, or by 0.3 for an early metal's d and 0.7 for a metal's p."}, "notes": ["Our DFT code projects the states on free atoms' orbitals, made orthogonal by Löwdin's method, and our own script averages over energy, so counts and shares are approximate.", "A shell's centre is the mean energy of the middle 80% of its filled states, over all its element's atoms, and its marks are the means around their 10% and 90% points. Its count includes its share of the bonds, so a formally empty shell has one too.", "Energies are from the Fermi level, and states are counted down to −12 eV, or −17 for Al 3p. A shell may have gaps between its marks, so its centre is a mean and needn't be a level. Weight in a distant band can pull a mark far out, and the centre too.", "Densities of states are of both spins, and are converged to about 5%, except beside narrow peaks and in dips. Those at the Fermi level are averaged over about 0.1 eV, so beside a steep edge they take in its tail.", "The rest of the states lies in shells that aren't named, such as most elements' outer s, or in no orbital, as between the atoms. Most metals' empty p shells aren't projected on, so their neighbours' counts and shares take in part of that weight.", "These states are calculated without spin–orbit coupling, which would split Pt 5d."], "values": {"filled_shells": {"Pt 5d": {"electrons_per_atom": 9.0, "centre_eV": -4.51, "lower_mark_eV": -6.3, "upper_mark_eV": -2.3}, "Al 3p": {"electrons_per_atom": 2.1, "centre_eV": -4.63, "lower_mark_eV": -9.1, "upper_mark_eV": -0.8}}, "states_at_the_fermi_level_per_eV_per_atom": 0.4, "mean_states_per_eV_per_atom_in_ranges_from_the_fermi_level": {"−1.5 to 0 eV": 0.35, "−0.3 to 0 eV": 0.44, "0 to 0.3 eV": 0.34, "0 to 1.5 eV": 0.32}, "shares_at_the_fermi_level_percent": {"Al 3p": 60, "Pt 5d": 7, "the rest": 33}, "states_at_the_fermi_level_per_eV_per_atom_of_its_element": {"Pt 5d": 0.26, "Al 3p": 0.27}}, "structure": {"cell": {"a": 8.419, "c": 3.936}, "sites": [["Pt", "2a", 0, 0, 0], ["Al", "8h", 0.3377, 0.3377, 0], ["Al", "8i", 0.3299, 0, 0]], "relaxed_in": "r²SCAN", "starting_structure": "a calculated one from the Alexandria database"}, "ground_state": {"method": "r²SCAN", "program": "our DFT code", "energy_above_hull_meV_per_atom": 94, "magnetic_order": "none"}, "notes_on_the_results": {"notes": ["Within 1.5 eV of the Fermi level the density of states, per eV and atom and averaged over about 0.1 eV, is highest (0.46) at −0.25 eV. Within 1.5 eV of the Fermi level it is lowest (0.24) at +0.80 eV."]}, "run_times": {"this_property": ["Our DFT code, r²SCAN single point with density of states (9 atoms, 10×10×10 k-mesh, 18×18×18 k-mesh for the density of states): 9 s on 16 vCPUs (AMD EPYC)."]}}